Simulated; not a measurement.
{"formula": "HgIn", "space_group": "R-3m", "property": "orbital make-up of the electronic states", "method": {"name": "r²SCAN, with Löwdin's projections of the states", "program": "our DFT code", "known_error": "In our tests on 61 crystals, our DFT code and VASP agreed within 0.05 eV on a centre and 1 point on a share nine times in ten, but another choice of orbitals often changes a share by 10 to 60% of itself, and typically moves a centre by 0.1 eV, or by 0.3 for an early metal's d and 0.7 for a metal's p."}, "notes": ["Our DFT code projects the states on free atoms' orbitals, made orthogonal by Löwdin's method, and our own script averages over energy, so counts and shares are approximate.", "A shell's centre is the mean energy of the middle 80% of its filled states, over all its element's atoms, and its marks are the means around their 10% and 90% points. Its count includes its share of the bonds, so a formally empty shell has one too.", "Energies are from the Fermi level, and states are counted down to −17 eV. A shell may have gaps between its marks, so its centre is a mean and needn't be a level. Weight in a distant band can pull a mark far out, and the centre too.", "Densities of states are of both spins, and are converged to about 5%, except beside narrow peaks and in dips. Those at the Fermi level are averaged over about 0.1 eV, so beside a steep edge they take in its tail.", "The rest of the states lies in shells that aren't named, such as most elements' outer s, or in no orbital, as between the atoms. Most metals' empty p shells aren't projected on, so their neighbours' counts and shares take in part of that weight.", "These states are calculated without spin–orbit coupling, which would split Hg 5d and In 5p."], "caution": "The crystal's structure or ground state is in some doubt; see the notes after the results.", "structure": {"cell": {"a": 3.714, "c": 12.943}, "sites": [["Hg", "3a", 0, 0, 0], ["In", "3b", 0, 0, 0.5]], "relaxed_in": "r²SCAN", "starting_structure": "a measured one from the Crystallography Open Database"}, "values": {"filled_shells": {"Hg 5d": {"electrons_per_atom": 9.9, "centre_eV": -7.57, "lower_mark_eV": -8.0, "upper_mark_eV": -7.1}, "In 5s": {"electrons_per_atom": 1.6, "centre_eV": -4.82, "lower_mark_eV": -8.5, "upper_mark_eV": -1.3}, "In 5p": {"electrons_per_atom": 2.1, "centre_eV": -3.37, "lower_mark_eV": -7.8, "upper_mark_eV": -0.4}}, "states_at_the_fermi_level_per_eV_per_atom": 0.43, "mean_states_per_eV_per_atom_in_ranges_from_the_fermi_level": {"−1.5 to 0 eV": 0.37, "−0.3 to 0 eV": 0.43, "0 to 0.3 eV": 0.41, "0 to 1.5 eV": 0.4}, "shares_at_the_fermi_level_percent": {"In 5p": 67, "In 5s": 12, "Hg 5d": 2, "the rest": 19}, "states_at_the_fermi_level_per_eV_per_atom_of_its_element": {"Hg 5d": 0.021, "In 5s": 0.1, "In 5p": 0.57}}, "ground_state": {"method": "r²SCAN", "program": "our DFT code", "energy_above_hull_meV_per_atom": 0, "magnetic_order": "none"}, "notes_on_the_results": {"notes": ["Within 1.5 eV of the Fermi level the density of states, per eV and atom and averaged over about 0.1 eV, is highest (0.44) at −0.35 eV. Within 1.5 eV of the Fermi level it is lowest (0.32) at −1.05 eV.", "The remaining notes are on the crystal's structure and ground state.", "Its volume ends 6% larger than in the measured structure from which it began, which is beyond the usual error."]}, "run_times": {"this_property": ["Our DFT code, r²SCAN single point with density of states (2 atoms, 11×11×11 k-mesh, 21×21×21 k-mesh for the density of states): 16 s on 4 vCPUs (AMD EPYC)."]}}